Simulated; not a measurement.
{"step": "CH3C(C)C(C)CH3* → CH3C(C)C(C)CH2* + H*", "face": "Ru(0001)", "about": "Part of a network of reactions for the thermal atomic layer deposition of Ru on itself. The slab was cut from the crystal at rev-vdW-DF2's lattice (a = 2.711, c = 4.276 Å), and is 6.4 Å thick, with its lowest 50% of atoms held. In rev-vdW-DF2's tests of this slab with Cl, CO and an adatom, a finer k-mesh than the energies' moved an energy of adsorption by up to 0.01 eV (0.5%), a wider cell (where the site was the same) by 0.01 eV (0.6%), and more held layers by 0.07 eV (3.3%), where the percentages are of those energies' mean size.", "method": "Plane-wave PAW DFT in our DFT code. rev-vdW-DF2 made the structures and vibrations, from starts that learned potentials proposed, and r²SCAN+rVV10, optB88-vdW and RPBE are single points on those structures. optB88-vdW is close kin to rev-vdW-DF2, so their agreement shows little, and RPBE has no dispersion, so it binds large fragments too weakly. A star marks what is adsorbed. Each fragment is alone in its cell on a clean face, where a film that grows is crowded and rough. Energies are electronic, with no zero-point energy unless they say so. The slab is Ru64, with its lowest 32 atoms held, in a cell of 1.02 nm² by 25 Å, with a dipole correction. Its k-mesh is 2×2 shifted for structures and 3×3 shifted for energies, which are extrapolated from a Gaussian smearing of 0.2 eV. Each energy had a search for lower electronic states. rev-vdW-DF2's also tested for a magnet, and the other methods have spin only where it found one. Wavenumbers are with the slab held still, so by the reduced mass the stretch of a bond to one of its atoms is too low, by up to about half where that atom is much the lighter. Reactants and products are each at their lowest found, and apart, from runs that aren't among those timed here. Atoms count as bonded within 1.22 times the sum of their covalent radii plus 0.1 Å, and hollows of different stacking aren't told apart.", "search": "The learned potential PET-MAD began 18 scans and 40 guesses with the bonds half made, and refined the lowest, which it also tried at 24 other places. Another learned potential climbed from 32 copies of the lowest tops. DFT tried 1 of the lowest paths, and a lower one may exist. Moves between sites and conformers are taken to be faster than the step. One calculator jumped between all these structures, which is the likely cause of any warning on its trajectory's energy.", "known_errors": ["Against 15 barriers of small molecules on Ru, Rh, Ir and NiAl, derived from measurements (three are those of functionals that match molecular beams, one of them RPBE), the mean absolute error was 0.41 eV (46% of the mean size) in rev-vdW-DF2, 0.50 (55%) in r²SCAN+rVV10, 0.35 (39%) in optB88-vdW and 0.16 (18%) in RPBE. On average rev-vdW-DF2 put the 7 from the gas 0.56 eV (77%) too low, the 5 splittings on the surface 0.29 eV (31%) too low and the 3 recombinations 0.28 eV (22%) too high. In rev-vdW-DF2, 29 differences between them of over 0.2 eV (0.87 on average) were 58% off, and 86% had the right sign. So rev-vdW-DF2 missed our pass mark (0.2 eV and 25%, with differences under 50% off and 85% right in sign). RPBE met it. Trends between faces are barely tested. No measured case had a halogen, a precursor or a large ligand, or was on Mo or a silicide.", "A random 162 steps were searched again on PET-MAD alone, about three times as hard and from another seed. In rev-vdW-DF2 its top was over 0.1 eV lower (about 14% of a typical barrier) in 24, and that much higher in 11. Only 10 of the lower ones were converged saddles that lead to the products, and those were at most 0.5 eV lower.", "As a test of the program alone, VASP made r²SCAN+rVV10 single points on the same structures for 1099 steps of smaller fragments without spin. Its barriers differed from our DFT code's by a mean 0.004 eV (0.6% of their mean size), and by at most 0.03."], "outcome": "The top is a saddle that was converged on DFT's forces, with a negative curvature along its mode. DFT relaxations from its two sides gave the structures before and after it. Those could stop at 0.05 eV/Å, so either may be a shelf and no true minimum.", "top_above_the_reactants_eV": {"rev-vdW-DF2": 0.78, "r²SCAN+rVV10": 0.73, "optB88-vdW": 0.88, "RPBE": 0.99, "range": "0.26 eV, 31% of their mean size (0.15 eV without RPBE)"}, "reaction_energy_eV": {"rev-vdW-DF2": -0.09, "r²SCAN+rVV10": -0.2, "optB88-vdW": 0.01, "RPBE": 0.14, "range": "0.34 eV, 309% of their mean size (0.21 eV without RPBE)", "signs": "differ, but only by RPBE's"}, "rates": {"about": "By transition-state theory, at kT/h over the highest in free energy of the top and the two sides, with no tunnelling, diffusion or count of equivalent paths. Where two fragments meet, a constant is per site, and is to be multiplied by both coverages. The adsorbate's atoms vibrate harmonically on a rigid slab, with imaginary modes and those under 50 cm⁻¹ raised to that, which understates the entropy of what is loosely bound.", "°C": [200, 300, 400], "forward": {"rev-vdW-DF2_zero_point_change_to_the_top_eV": -0.17, "rev-vdW-DF2_prefactor_over_the_top_at_300_°C_per_s": "5.1e+12", "log10_rate_constant_per_s": {"rev-vdW-DF2": [6.2, 7.3, 8.2], "r²SCAN+rVV10": [6.6, 7.7, 8.5], "optB88-vdW": [5.0, 6.4, 7.4], "RPBE": [3.9, 5.5, 6.6], "range": [2.7, 2.2, 1.9], "range_without_RPBE": [1.6, 1.3, 1.1]}}, "backward": {"rev-vdW-DF2_zero_point_change_to_the_top_eV": -0.04, "rev-vdW-DF2_prefactor_over_the_top_at_300_°C_per_s": "1.9e+13", "log10_rate_constant_per_s": {"rev-vdW-DF2": [4.4, 6.0, 7.1], "r²SCAN+rVV10": [3.7, 5.4, 6.6], "optB88-vdW": [4.4, 6.0, 7.1], "RPBE": [4.6, 6.2, 7.3], "range": [0.9, 0.8, 0.7], "range_without_RPBE": [0.7, 0.6, 0.5]}}}, "in_rev-vdW-DF2": {"apart": {"CH3C(C)C(C)CH3*": "C to 3 Ru (×2); C to 1 Ru (×2)", "CH3C(C)C(C)CH2*": "C to 3 Ru (×2); C to 1 Ru (×3)", "H*": "H to 3 Ru"}, "along_the_path": {"before": {"eV_against_the_top_on_the_structures_mesh": -0.82, "parting_C9–H12_Å": 1.1, "bonded": "C to 3 Ru (×2); C to 1 Ru (×2)"}, "top": {"eV_against_the_top_on_the_structures_mesh": 0.0, "parting_C9–H12_Å": 1.47, "bonded": "C to 3 Ru (×2); C to 1 Ru (×3); H to 2 Ru"}, "after": {"eV_against_the_top_on_the_structures_mesh": -0.77, "parting_C9–H12_Å": 3.04, "bonded": "C to 3 Ru (×2); C to 1 Ru (×3); H to 3 Ru"}}, "at_the_top": {"bonds_to_the_slab_Å": {"C1–Ru(s)": [1.99, 2.02, 2.09], "C2–Ru(s)": [2.33], "C7–Ru(s)": [2.21], "C8–Ru(s)": [1.98, 2.01, 2.13], "C9–Ru(s)": [2.37], "H12–Ru(s)": [1.8, 1.98]}, "own_bonds_Å": {"C1–C2": 1.43, "C2–C3": 1.5, "C2–C7": 1.49, "C7–C8": 1.45, "C7–C9": 1.45}, "bader_charge_e": -1.0, "bader_charges_e": {"C1": -0.49, "C2": -0.05, "C3": 0.04, "C7": -0.05, "C8": -0.49, "C9": -0.09}, "work_function_eV": {"clean": 5.3, "with_it": 4.5}, "d_band_centre_of_the_bonded_atoms_when_clean_eV": -1.46, "largest_move_of_a_slab_atom_Å": 0.23, "wavenumbers_cm-1": "703i 116 135 181 191 240 293 309 346 371 408 488 569 589 612 636 772 890 963 998 1010 1061 1106 1232 1276 1321 1352 1400 1417 1427 1429 2918 2982 3012 3024 3097", "structure_Å": "C1 0.00 0.00 1.31; C2 0.55 0.96 2.20; C3 -0.18 1.61 3.34; H4 0.05 1.10 4.29; H5 0.09 2.67 3.46; H6 -1.26 1.56 3.17; C7 2.04 0.94 2.14; C8 2.63 -0.09 1.31; C9 2.90 2.03 2.54; H10 3.90 1.77 2.88; H11 2.43 2.86 3.09; H12 3.30 2.91 1.43; Ru(s) -1.41 -0.74 0.11; Ru(s) 1.32 -0.83 0.02; Ru(s) 0.02 1.68 0.06; Ru(s) 2.74 1.72 0.20; Ru(s) 4.10 -0.74 0.11; Ru(s) 4.09 4.03 0.00"}}, "run_times": ["a search for a fragment's poses with the learned potential PET-MAD (76 atoms): 213 s on 16 vCPUs (AMD EPYC).", "a search for a step's saddles with the learned potential PET-MAD (76 atoms): 657 s on 16 vCPUs (AMD EPYC).", "rev-vdW-DF2 search for a saddle and its ends in our DFT code, with the learned potential PET-MAD choosing the steps (76 atoms): 500 s on 16 vCPUs (AMD EPYC).", "rev-vdW-DF2 relaxation of a slab in our DFT code (64 atoms): 29 s on 16 vCPUs (AMD EPYC).", "rev-vdW-DF2 single point on a slab in our DFT code, with a search for lower electronic states, 3 runs (64 to 76 atoms): 18 to 319 s each on 16 vCPUs (AMD EPYC).", "r²SCAN+rVV10 single point on a slab in our DFT code, with a search for lower electronic states, 2 runs (64 to 76 atoms): 115 to 181 s each on 16 vCPUs (AMD EPYC).", "optB88-vdW single point on a slab in our DFT code, with a search for lower electronic states, 2 runs (64 to 76 atoms): 35 to 54 s each on 16 vCPUs (AMD EPYC).", "RPBE single point on a slab in our DFT code, with a search for lower electronic states, 2 runs (64 to 76 atoms): 31 to 65 s each on 16 vCPUs (AMD EPYC).", "searches for saddles and their ends with a learned potential, and not DFT (76 atoms): 17 s on one shared H100.", "rev-vdW-DF2 force constants of an adsorbate by finite differences in our DFT code, 2 runs (76 atoms): 466 to 532 s each on 16 vCPUs (AMD EPYC)."]}